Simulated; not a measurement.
{"formula": "Pr3MoO7", "space_group": "P2_12_12_1", "property": "altermagnetism and spin splitting", "method": {"name": "r²SCAN+U (U = 2.7 eV on Mo)", "program": "our DFT code", "known_error": "Its classing of a given order agreed with a second analysis for all 137 antiferromagnets in our tests, and r²SCAN overstated the largest splitting by 40% in the one metal that we set against photoemission (Yang et al., arXiv:2405.12575)."}, "notes": ["These values belong to the calculated collinear order, which may well not be the real one, and another order would have others.", "The class leaves out the moments of the 4f electrons that are held in the core, and so holds only while those have no order of their own.", "The remaining notes are on the crystal's structure and ground state.", "Pr is calculated as trivalent, with its 4f electrons held in the core, so their moment and levels are left out. Its PAW file is pslibrary's, regenerated with an added f projector that was set by agreement with VASP.", "Pr's filled 4f level can really lie above the anions' bands, and narrow the gap greatly.", "The gap in r²SCAN+U may be too narrow, but a U on Mo or W can also open a gap in a crystal that is really a metal.", "r²SCAN+U can choose the wrong magnetic order, or give one to a crystal that really has none.", "A U can give moments to a compound with one d electron that really has none, as it does the metal SrVO₃, and VO₂, whose ions really pair."], "caution": "Some of these results are doubtful; see the notes after them.", "values": {"is_altermagnet_without_4f_moments": true, "largest_spin_moment_within_a_sphere_without_4f_moments_μB": 0.49, "wave_type": "d", "mean_splitting_in_the_top_1_eV_of_filled_states_eV": 0.002, "mean_splitting_in_the_bottom_1_eV_of_empty_states_eV": 0.005, "largest_splitting_in_those_filled_states_eV": 0.007, "is_clearly_below_other_sorts_of_order": false, "best_other_order_less_best_altermagnet_meV_per_magnetic_atom": 0.3}, "structure": {"cell": {"a": 7.682, "b": 7.649, "c": 10.978}, "sites": [["Pr", "4a", 0.0403, 0.0126, 0.2454], ["Pr", "4a", 0.1926, 0.2541, 0.5209], ["Pr", "4a", 0.2061, 0.2454, 0.9657], ["Mo", "4a", 0.0042, 0.5004, 0.7496], ["O", "4a", 0.0068, 0.7648, 0.3826], ["O", "4a", 0.038, 0.7488, 0.118], ["O", "4a", 0.082, 0.2556, 0.7438], ["O", "4a", 0.1252, 0.5544, 0.6088], ["O", "4a", 0.1759, 0.9642, 0.6284], ["O", "4a", 0.1877, 0.5344, 0.8721], ["O", "4a", 0.2086, 0.9604, 0.8719]], "relaxed_in": "r²SCAN+U (U = 2.7 eV on Mo)", "starting_structure": "a measured one from the Crystallography Open Database"}, "ground_state": {"method": "r²SCAN+U", "program": "our DFT code", "energy_above_hull_meV_per_atom": 0, "magnetic_order_without_4f_moments": "antiferromagnetic"}, "notes_on_the_results": {"notes": ["In the calculated order, spins are opposed in all of the Mo–Mo pairs at 3.83 Å. The real crystal's pattern can be another.", "It is an altermagnet, of d-wave type. No translation or inversion takes one spin's atoms to the other's, but a twofold screw rotation does. So the two spins' bands are split, with a sign that changes across two surfaces through Γ. Of the orders that were searched, the best that isn't an altermagnet lies within 0.5 meV per Mo of it, which is too close to rank. That compares the best order of each sort on the structure and k-points of the search's rougher runs, and so leaves out what each gains by relaxing. An order that alternates from cell to cell is no altermagnet. For each of the 7 distinct ways to double the cell, the one that is most like this order was also run, with no atom moved from this order's own relaxed structure. The lowest of those, which alternates across the (100) planes, lies within 0.5 meV per Mo of it, which is too close to rank. The energy that is given for the best other order counts the lowest of the doubled cells too.", "The splittings leave out spin–orbit coupling, and are between each band and the same band of the other spin at its k-point. A mean splitting is over a mesh of 251 k-points that is skewed to keep off the planes where symmetry allows no splitting. The largest splitting found in the top 1 eV of the filled states is 0.007 eV, between −0.04 and −0.03 eV from the valence top, at a point near k = (0.04, 0.37, 0.24). Bands are paired in order of energy, which understates a splitting where they cross. Here k is in the reciprocal axes of the conventional cell."]}, "run_times": {"this_property": ["Our DFT code, r²SCAN+U single point with band energies (44 atoms, 72 k-points, bands at 125 k-points, spin-polarised): 4.1 min on 16 vCPUs (AMD EPYC).", "Our DFT code, r²SCAN+U single point, 8 runs (spin-polarised): from 55 s (44 atoms, 32 k-points) to 2.0 min (88 atoms, 16 k-points) on 16 vCPUs (AMD EPYC), summing to 13 min.", "Together these used 4.6 vCPU-hours."]}}